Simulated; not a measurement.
{"formula": "Ca2AgZn2P3", "space_group": "P6_3/mmc", "property": "plasma frequency and Fermi velocity", "method": {"name": "r²SCAN", "program": "The DFT code and BoltzTraP2 26.3.1", "known_error": "In our tests on 28 metals, its plasma frequencies missed the measured ones by 13% in the median and were mostly too high, most of all in the magnets Fe and FeSn, at 1.7 and 2.6 times the measured."}, "caution": "Some of these results are doubtful; see the notes after them.", "values": {"plasma_frequency_eV": null, "rms_fermi_velocity_1e5_m_per_s": null, "resistivity_times_mean_free_path_1e-16_ohm_m2": null}, "structure": {"cell": {"a": 4.161, "c": 21.27}, "sites": [["Ca", "4e", 0, 0, 0.1566], ["Ag", "2c", "1/3", "2/3", 0.25], ["Zn", "4f", "1/3", "2/3", 0.5426], ["P", "2d", "1/3", "2/3", 0.75], ["P", "4f", "1/3", "2/3", 0.0742]], "relaxed_in": "r²SCAN", "starting_structure": "a calculated one, made by putting other elements into a structure from the Materials Project or the Crystallography Open Database and relaxing it with the learned potential PET-OMat"}, "ground_state": {"method": "r²SCAN", "program": "dft", "energy_above_hull_meV_per_atom": 39, "magnetic_order": "none"}, "notes_on_the_results": {"notes": ["The sums over the Fermi surface are at 300 K, without spin–orbit coupling. The plasma frequency is Drude's, unscreened. All electrons are taken to have one mean free path λ, which isn't calculated. Correlations that make electrons heavier are left out. The figures below failed a check, so they are only a guide, and aren't given as values.", "The plasma frequency is 0.71 eV in the ab plane and 0.10 along c, with a root mean square of 0.58. The root-mean-square velocity is 3.07 × 10⁵ m/s. On their own k-mesh, these sums have 0.028 states per eV and atom at the Fermi level.", "The resistivity times λ is 345 × 10⁻¹⁶ Ω m² in the ab plane and 7900 along c, with a harmonic mean of 506. A product of over 999 isn't given as a value, since it is only rough, and the k-mesh's noise can make it far too low.", "A plasma frequency under 0.2 eV may be mostly the k-mesh's noise.", "These figures fail our check of the slopes at some points, where the interpolated ones are about 6% too shallow.", "The remaining notes are on the crystal's structure and ground state.", "The ground state's bands, in r²SCAN, touch or overlap only slightly, and that functional can close a real gap."]}, "run_times": {"this_property": ["r²SCAN single point with band energies, 31 runs (16 atoms, 200 k-points): from 11 s (bands at 32 k-points) to 70 s (bands at 1,202 k-points) on 16 vCPUs (AMD EPYC), summing to 22 min.", "BoltzTraP2, band interpolation and Boltzmann transport, 6 runs (16 atoms, 6 bands): from 3 s (90 irreducible k-points) to 90 s (2,541 irreducible k-points) on 4 vCPUs, summing to 1.9 min.", "BoltzTraP2, band interpolation and Boltzmann transport, 2 runs (16 atoms, 6 bands): 5.4 min (7,210 irreducible k-points) and 22 min (14,160 irreducible k-points) on 32 vCPUs.", "Together these used 21 vCPU-hours."]}}